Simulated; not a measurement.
{"formula": "Co3RuIr4", "space_group": "P4/mmm", "property": "Mössbauer parameters", "of": {"nucleus": "99Ru"}, "method": {"name": "r²SCAN", "program": "dft", "known_error": "In our tests its isomer shifts missed 11 measured ones by 0.06 mm/s on average, of a range of 1.9."}, "notes": ["The parameters are for atoms at rest. Velocities are for the γ ray of 89.4 keV. The coupling is eQVzz, for the excited level's tabulated quadrupole moment Q of +231 mb (Stone, IAEA, INDC(NDS)-0833, 2021).", "The hyperfine field rests on the calculated magnetic order, leaves out its orbital and dipolar parts, which can be as large, and isn't given as a value. In our tests on two oxides, with parallel spins, it was 0.9 and 2.9 times the measured one.", "The isomer shift is against Ru metal, from the density at the nucleus by a straight line that is fitted to the measured shifts of 11 sites. Four of those are complex ions, which we calculated in salts of our own choice. We haven't compared this nucleus's calculated couplings with measured ones.", "Spin–orbit coupling is left out, which can move the gradients at and beside Ir. In our tests it moved some heavy elements' by next to nothing, and Bi's in Bi₂Se₃ by over half.", "The gradients are those of the magnetic state, whose order, uneven filling of the orbitals or slight distortion can give a site a gradient or an asymmetry that the structure's symmetry forbids.", "The remaining notes are on the crystal's structure and ground state.", "r²SCAN puts the magnetic metals Cr, Fe and Co too low in energy beside many of their compounds, so one that has been made can seem unstable, most of all where that element is among its competing phases.", "r²SCAN can give a metal moments that are too large, or that the real one lacks, and can choose the wrong order."], "caution": "Some of these results are doubtful; see the notes after them.", "structure": {"cell": {"a": 2.68, "c": 14.422}, "sites": [["Co", "1a", 0, 0, 0], ["Co", "2g", 0, 0, 0.2431], ["Ru", "1b", 0, 0, 0.5], ["Ir", "2h", 0.5, 0.5, 0.1223], ["Ir", "2h", 0.5, 0.5, 0.3693]], "relaxed_in": "r²SCAN", "starting_structure": "a calculated one from the Alexandria database"}, "values": {"sites": {"Ru": {"isomer_shift_mm_per_s": -0.08, "quadrupole_coupling_mm_per_s": -0.12, "Vzz_1e21_V_per_m2": -1.52, "asymmetry": 0, "Vzz_axis": "along c", "contact_hyperfine_field_T": null}}}, "ground_state": {"method": "r²SCAN", "program": "dft", "energy_above_hull_meV_per_atom": 64, "magnetic_order": "ferrimagnetic"}, "notes_on_the_results": {"notes": ["At Ru, a coarser mesh of k-points changes the quadrupole coupling by 0.01 mm/s.", "At Ru the calculation gives a contact hyperfine field of −3.0 T, counted as positive along the crystal's net spin moment.", "By Löwdin's projections, Ru's d orbitals hold 7.19 electrons, and dxy + dx²−y² − (dxz + dyz)/2 − dz² is +0.01, with z along the axis of Vzz. These counts move charge from anions to cations, so they compare only between sites with like neighbours, and to about 0.03 electron. A positive imbalance makes Vzz more positive, but uneven p orbitals, which aren't counted, often outweigh it."]}, "run_times": {"this_property": ["r²SCAN single point with electric field gradients, 2 runs (8 atoms, spin-polarised): 64 s (1,734 k-points) and 89 s (3,600 k-points) on 16 vCPUs (AMD EPYC).", "r²SCAN single point (8 atoms, 900 k-points, spin-polarised): 1.9 min on 4 vCPUs (AMD EPYC).", "Together these used 48 vCPU-minutes."]}}